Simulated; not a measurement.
{"formula": "Co3NiSi8", "space_group": "Pm-3m", "property": "barrier to an atom's migration", "of": {"atom": "Si", "mechanism": "interstitial", "path": "the easiest"}, "method": {"name": "r²SCAN in a supercell, on paths from nudged elastic bands in the learned potential PET-MAD", "program": "The DFT code, with UPET 0.3.1 and ASE 3.30 for the paths"}, "notes": ["The barrier is the least energy, above the lowest form of one isolated interstitial, at which the hops that were found join into an endless path. The energy to make the interstitial, its binding to other defects, and zero-point motion are left out.", "The supercell has 48 atoms and repeats every 9.2 Å, with the crystal's lattice held. The interstitial is neutral, since the crystal is a metal.", "The potential's own values, the hops' lengths and the size corrections come from structures that the learned potential PET-MAD relaxed and DFT didn't. The potential was trained on r²SCAN.", "Each energy has its own size correction, for the strain between the defect and its periodic copies, which the potential finds in a cell of 192 atoms.", "Fixed settings of the search for hops, unless a run says otherwise: BFGS relaxes the defect's forms to 0.015 eV/Å or for 150 steps, whichever comes first. A band starts with 5 to 9 images between its ends, and has springs of 1 eV/Å² and the improved tangent. FIRE moves it to 0.3 eV/Å or for 25 steps, and then, with its top image climbing and looser limits for the others, to 0.04 eV/Å or for 80 steps. A band that passes a resting place is split there. A top image that hasn't settled is then moved on its own, by BFGS. A hop is given up if its ends relax to other places, if over 0.12 eV/Å is left on its top image, or if an atom jumps over 2.2 Å between images. In a larger cell BFGS relaxes each form and saddle to 0.01 eV/Å or for 110 steps, with a saddle kept from moving along its band. Any band still running 120 minutes into the search is stopped, and so is any relaxation at 180 minutes.", "Fixed settings of DFT's correction of a hop: it takes up to 10 quasi-Newton steps, which start from the potential's force constants and move no atom over 0.2 Å. They end once the next is predicted to change the energy by under 0.02 eV, or 0.06 after the last that is allowed, and that change is added. A saddle whose first forces reach 0.15 eV/Å (rms) is also tested by a step off it, if any step is left."], "caution": "Some of these results are doubtful; see the notes after them.", "values": {"barrier_eV": 1.85, "path_crosses_the_crystal": "in all three directions", "hops_calculated_in_DFT": [{"between": "form A and form B", "atoms_move_by_Å": [2.28, 2.14], "saddle_above_the_lowest_form_eV": 1.85}, {"between": "form B and form B", "atoms_move_by_Å": [2.14, 2.14], "saddle_above_the_lowest_form_eV": 1.98}], "neighbours_of_the_atom_that_moves_farthest": {"at_the_limiting_saddle": "3 Co at 2.13 to 2.24 Å and 3 Si at 2.15 to 2.29 Å", "nearest_other_atom_there": "Si at 2.55 Å", "nearest_Co_there_had_they_not_moved": "2.03 to 2.32 Å"}, "size_correction_in_the_barrier_eV": 0.16, "by_the_learned_potential_alone": {"barrier_eV": 1.58, "energies_along_the_limiting_hop_without_size_correction_eV": [0.0, 0.18, 1.07, 1.41, 1.2, 0.56, 0.13], "limiting_hop_bows_by_Å": 0.1}}, "structure": {"cell": {"a": 5.324}, "sites": [["Co", "3c", 0, 0.5, 0.5], ["Ni", "1a", 0, 0, 0], ["Si", "8g", 0.2521, 0.2521, 0.2521]], "relaxed_in": "r²SCAN", "starting_structure": "an ordered model of a disordered alloy, made by putting other elements into a structure from the Materials Project or the Crystallography Open Database and relaxing it with the learned potential PET-OMat"}, "ground_state": {"method": "r²SCAN", "program": "dft", "energy_above_hull_meV_per_atom": 0, "magnetic_order": "none"}, "notes_on_the_results": {"notes": ["As the potential relaxes it, without DFT, the interstitial can rest in several forms. Form A is at (0.50, 0.50, 0.50), with 8 Si at 2.38 to 2.47 Å and 6 Co at 2.50 to 2.71 Å. Form B, which is 0.22 eV higher, is at (0.00, 0.00, 0.47), with 8 Si at 2.36 to 2.52 Å, 1 Ni at 2.43 Å and 4 Co at 2.52 to 2.69 Å.", "On the potential's interstitial and saddle, r²SCAN found forces of 0.20 eV/Å (rms). Relaxing them in r²SCAN moved atoms by up to 0.08 Å. That took 2 steps for the interstitial and 1 step for the saddle.", "In the supercell the potential has 1.41 eV for the saddle that limits its own easiest path, and on the same structures, with no atom moved, a second potential, PET-OMat, has 1.41 eV.", "The search follows a limited number of forms and hops, and can miss a lower path. Of 4 candidate hops, 3 were followed to a saddle, and 1 of those proved to be several hops in a row."]}, "run_times": {"this_property": ["The learned potential PET-MAD, relaxations and nudged elastic bands for an interstitial's hops (49 atoms, at least 3 paths, minima and saddles relaxed again with 193 atoms): 6.6 min on 16 vCPUs (Intel Xeon).", "The learned potential PET-MAD, finite-difference Hessian to precondition DFT's steps, 3 runs (49 atoms): 33 to 36 s each on 4 vCPUs (Intel Xeon), summing to 1.7 min.", "r²SCAN single point, 9 runs (49 atoms, 5×5×5 k-mesh): 51 s to 2.0 min each on 16 vCPUs (AMD EPYC), summing to 11 min.", "Together these used 4.8 vCPU-hours."]}}